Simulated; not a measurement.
{"formula": "BaPtPb3", "space_group": "I4mm", "property": "Bader charges", "method": {"name": "r²SCAN, with Bader's analysis of the density", "program": "our DFT code", "known_error": "In our tests on over 100 crystals, our DFT code's and VASP's mean charges of an element differed by 0.01 e in the median, and by about 0.3 e at most, in perchlorates, where our DFT code's match a calculation with all the electrons."}, "notes": ["Sites are numbered by element in the order of the structure's list, and are given only where an element's atoms differ by 0.05 e or more.", "A Bader charge is not an oxidation state: in a salt it's usually smaller, and in an alloy it also counts how the atoms share the space.", "Our own script averages the atoms' charges, and gives any maximum of the density on a bond between two like atoms of a non-metal or metalloid to those atoms.", "Electrons between the atoms, as in an electride, count as an atom's unless the density has a maximum there.", "The values leave out spin–orbit coupling."], "structure": {"cell": {"a": 5.1, "c": 11.551}, "sites": [["Ba", "2a", 0, 0, 0], ["Pt", "2a", 0, 0, 0.3481], ["Pb", "2a", 0, 0, 0.5819], ["Pb", "4b", 0, 0.5, 0.2505]], "relaxed_in": "r²SCAN", "starting_structure": "a calculated one, made by putting other elements into a structure from the Materials Project or the Crystallography Open Database and relaxing it with the learned potential PET-OMat"}, "values": {"mean_charges_e": {"Ba": 1.29, "Pt": -1.06, "Pb": -0.08}, "charges_of_unlike_sites_e": {"Pb1": -0.28, "Pb2": 0.02}, "mean_basin_volumes_Å3": {"Ba": 29.5, "Pt": 28.8, "Pb": 30.6}}, "ground_state": {"method": "r²SCAN", "program": "our DFT code", "energy_above_hull_meV_per_atom": 0, "magnetic_order": "none"}, "run_times": {"this_property": ["Our DFT code, r²SCAN single point with Bader charges (5 atoms, 600 k-points): 22 s on 4 vCPUs (Intel Xeon)."]}}